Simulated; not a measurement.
{"formula": "Zn3BeS4", "space_group": "I-42m", "property": "point defect", "of": {"defect": "S vacancy"}, "method": {"name": "DD-RSH-CAM supercell at one k-point, with the atoms held where r²SCAN left them after a search in PBEsol, and corrected for its size", "program": "VASP 6.6.1, with our DFT code for the band gap and the permittivities, and pydefect 0.10.1 for the correction", "known_error": "Seven anion vacancies' levels were 0.2 eV from measured ones on average."}, "notes": ["Charges from +2 to −4 were calculated, in a supercell of 48 atoms whose images lie 9.8 Å apart. There, at one mean-value k-point, away from Γ, VASP relaxed 20 defect structures with PBEsol, and then, with r²SCAN, the best at each charge that the defect held. A relaxation stops, often at its first step in the second functional, once it is predicted to gain under 4 meV more in the first or 8 meV in the second, and that gain is counted. One that runs out of steps may have up to 50 meV left. The size correction (after Kumagai and Oba) uses a static permittivity of 8.2 to 8.3 by axis.", "Only the nearest neighbours are listed, so longer bonds may be left out.", "The remaining notes are on the crystal's structure and ground state.", "The gap in r²SCAN is typically 20 to 30% too narrow, by our tests."], "caution": "Some of these results are doubtful; see the notes after them.", "values": {"host_band_gap_eV": 4.68, "stable_charges": [2, 0, -2], "further_charges_may_be_stable": true, "transition_levels": [{"charges": "+2/0", "above_valence_band_eV": 1.93, "below_conduction_band_eV": 2.75}, {"charges": "0/-2", "above_valence_band_eV": 4.03, "below_conduction_band_eV": 0.65}]}, "structure": {"cell": {"a": 5.262, "c": 10.485}, "sites": [["Zn", "2a", 0, 0, 0], ["Zn", "4d", 0, 0.5, 0.25], ["Be", "2b", 0, 0, 0.5], ["S", "8i", 0.2329, 0.2329, 0.382]], "relaxed_in": "r²SCAN", "starting_structure": "a calculated one from the Alexandria database"}, "ground_state": {"method": "r²SCAN", "program": "our DFT code", "energy_above_hull_meV_per_atom": 12, "magnetic_order": "none"}, "notes_on_the_results": {"notes": ["VASP then ran DD-RSH-CAM on six of the defect's structures and on the perfect cell, with the atoms held. Those are the states that were stable in r²SCAN or might become so, and the hybrid hasn't tested any other charge. The valence-band top is the perfect cell's highest level, moved by r²SCAN's step from its k-point to the true top, and the gap of 4.7 eV is DD-RSH-CAM's by our DFT code. DD-RSH-CAM's share of exact exchange falls from 100% at short range to 19% at long range, which is the inverse of the crystal's electronic permittivity, and is half way between at 0.4 Å.", "As the Fermi level rises through the gap, the defect's charge goes from +2 to 0, then −2. (+2/0) lies 1.93 eV above the valence-band top and 2.75 eV below the conduction-band bottom. It takes more than one electron at once (negative U), and there the charge +1 lies 0.34 eV higher. (0/−2) lies 4.03 eV above the valence-band top and 0.65 eV below the conduction-band bottom. It takes more than one electron at once, but there the charge −1 lies 0.09 eV higher, so near that a negative U isn't shown.", "Counting from the valence-band top, the study from r²SCAN's energies, in HSE06's gap of 4.0 eV, has (+2/0) at 1.54 eV; (0/−2) at 3.38 eV. That puts (+2/0) 2.46 eV and (0/−2) 0.62 eV below HSE06's conduction-band bottom.", "At a charge of +2, its nearest Be (at first 2.13 Å away) moves about 0.55 Å outwards, and its 3 nearest Zn (at first 2.33 Å away) move about 0.55 Å outwards. At a charge of 0, its nearest Be (at first 2.13 Å away) moves about 0.5 Å outwards, and its 3 nearest Zn (at first 2.33 Å away) move about 0.45 Å inwards. At a charge of −2, one Zn atom nearby moves 1.3 Å towards the site, and then has 1 Be at 2.34 Å, 2 S at 2.64 Å and 2 Zn at 2.80 to 3.00 Å, while one other Zn atom moves 0.8 Å towards the site.", "At a charge of −1, DD-RSH-CAM leaves a force of 0.7 eV/Å, net of any in the perfect cell, on an atom of a localised state that misses being stable by 0.09 eV, so that state might gain up to some tenths of an eV by relaxing."]}, "run_times": {"this_property": ["Our DFT code, r²SCAN DFPT permittivity and Born charges with their ground state (8 atoms, 75 k-points, further k-points of its own for the field's response): 20 s on 4 vCPUs (Intel Xeon).", "Our DFT code, RPA@r²SCAN dielectric matrix at one q-point with its ground state (8 atoms, 9 k-points, 1,303 empty bands, 150 eV screening cutoff): 30 s on 16 vCPUs (AMD EPYC).", "Our DFT code, DD-RSH-CAM single point (8 atoms, 32 k-points): 13 s on 16 vCPUs (AMD EPYC).", "Our DFT code, DD-RSH-CAM's screened stand-in single point with band energies (8 atoms, 32 k-points, bands at 1 k-point): 21 s on 16 vCPUs (AMD EPYC).", "Our DFT code, r²SCAN single point (8 atoms, 75 k-points): 5 s on 4 vCPUs (AMD EPYC).", "Our DFT code, HSE06 single point with band energies (8 atoms, 32 k-points, bands at 1 k-point): 16 s on 16 vCPUs (AMD EPYC).", "Our DFT code, r²SCAN single point with band energies (8 atoms, 147 k-points, bands at 4 k-points): 6 s on 4 vCPUs (AMD EPYC).", "Our DFT code, r²SCAN DFPT Γ-point phonons, permittivity and Born charges with their ground state (8 atoms, 75 k-points, further k-points of its own for the field's response): 39 s on 4 vCPUs (AMD EPYC).", "pydefect, finite-size charge corrections, 27 runs: 2 to 3 s each on 4 vCPUs, summing to 55 s.", "Its runs, timed or not, include those on the perfect crystal, and the semilocal search for the defect's structures."]}}